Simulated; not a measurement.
{"material": "amorphous Al₆₈La₃₂ oxide", "family": "silicate glasses and oxynitrides", "design": {"base": "Al", "second": "La", "second_percent": 32, "third": null, "third_percent": 0, "fourth": null, "fourth_percent": 0, "nitrogen": 0}, "nominal_atomic_percent": {"Al": 27.2, "La": 12.8, "O": 60.0}, "method": "One cell of this glass, which learned potentials quenched from the melt and DFT then relaxed. One cell's values scatter about the glass's. Springs kept the hot anions from pairing. So fast a quench leaves more disorder than a real glass has, and the composition may really crystallise or unmix. VASP then calculated the cells in r²SCAN+rVV10 at one k-point, without spin. A cell counts as relaxed if no force is over 0.15 eV/Å. A learned potential proposes how the ions follow a strain or a field, and directions in which it slides are pinned. That can leave one cell's modulus a fifth too high. The moduli are Voigt's averages, an upper bound. Neighbours are counted within 1.32 times the cation's usual distance to its three nearest anions, and their means are over the cations. The mean bond length averages each kind of bond's median. The formation energy is from the elements' crystals and molecules, whose runs had their own cutoff and k-meshes, with no correction. The electrons' responses are plain r²SCAN's. The spectrum is of independent electrons on a finer mesh, with the empty bands raised by HSE06's shift. Tauc's line is fitted where α is 30,000 to 200,000 per cm, and no gap is given where it ends well below the cells' lowest transitions. The index is at 633 nm, from ε∞ in a finite field, with that spectrum's dispersion.", "check_against_measurements": {"summary": "Against measurements on dense films and bulk glasses of oxides and oxynitrides, this method's mean error, and its root-mean-square error in a change, were: density 1% low and 5% (45 cases); Young's modulus 18% low and 21% (29 cases); index 1% high and 3% (34 cases); dielectric constant κ 3% low and 37% (76 cases); Tauc gap 13% low and 23% (31 cases, and 1 with no value). Over amorphous materials of all sorts, they were 1% high and 2% for 50 bond lengths, and 1% high and 13% for 53 coordination numbers. No formation energy or thermal conductivity was compared.", "properties": {"density": {"bar": "met", "least_change_taken_as_resolved": "12%"}, "Young's modulus": {"bar": "missed, with an error in a change of 21% (23% among films), against a bar of 11% and 64% for predicting no change", "least_change_taken_as_resolved": "26%"}, "refractive index": {"bar": "missed, with an error in a change of 4.1% among films, against a bar of 3.5% and 19% for predicting no change", "least_change_taken_as_resolved": "7%"}, "dielectric constant κ": {"bar": "missed, with an error in a change of 37% (45% among films), against a bar of 15% and 90% for predicting no change", "least_change_taken_as_resolved": "45%"}, "Tauc gap": {"bar": "missed, with an error in a change of 23%, against a bar of 9% and 39% for predicting no change", "least_change_taken_as_resolved": "26%"}, "mean bond length": {"bar": "missed, with an error in a change of 2.7% among films, against a bar of 2% and 22% for predicting no change", "least_change_taken_as_resolved": "4%"}, "mean coordination number": {"bar": "missed, with an error in a change of 13% (15% among films), against a bar of 10% and 69% for predicting no change", "least_change_taken_as_resolved": "17%"}}}, "atoms_in_the_cell": {"Al": 27, "La": 13, "O": 60}, "density_g_per_cm3": 4.486, "youngs_modulus_gpa": 97.074, "mean_coordination": 5.175, "mean_bond_length_angstrom": 2.108, "formation_energy_ev_per_atom": -3.401, "static_dielectric_constant": 15.962, "refractive_index": 1.831, "tauc_gap_ev": 5.876, "bulk_modulus_gpa": 92.808, "shear_modulus_gpa": 36.613, "electronic_dielectric_constant": 3.283, "hse06_gap_between_levels_at_gamma_ev": 5.297, "failures": [], "structure_from_the_learned_potential": {"cubic_cell_side_angstrom": 10.909, "positions_angstrom": {"Al": [[3.049, 2.677, 1.807], [5.301, 0.983, 8.002], [8.943, 8.232, 6.912], [8.261, 0.338, 8.551], [1.329, 0.438, 1.842], [8.802, 7.927, 0.328], [10.178, 1.552, 4.243], [1.526, 3.978, 6.757], [6.687, 8.776, 2.153], [4.916, 0.306, 2.304], [5.005, 3.934, 3.492], [0.661, 9.553, 0.04], [2.477, 0.917, 7.308], [4.332, 4.837, 0.614], [7.87, 3.338, 4.105], [10.551, 0.014, 6.838], [4.676, 6.886, 2.545], [9.158, 2.95, 6.92], [4.078, 1.581, 5.008], [5.984, 9.07, 7.809], [0.758, 8.378, 5.972], [5.781, 2.22, 0.016], [1.976, 4.469, 10.001], [7.436, 3.175, 8.969], [0.141, 3.403, 2.28], [0.267, 1.445, 9.642], [3.595, 5.915, 5.283]], "La": [[10.009, 9.022, 3.344], [7.287, 10.824, 5.12], [10.503, 5.378, 4.711], [8.547, 1.026, 1.219], [1.516, 6.678, 1.485], [4.019, 9.504, 10.846], [2.656, 7.221, 8.441], [4.555, 4.066, 7.579], [3.73, 9.323, 4.83], [6.317, 6.575, 9.609], [8.238, 4.977, 1.36], [7.03, 6.308, 5.383], [10.196, 5.65, 8.571]], "O": [[5.191, 1.783, 6.406], [4.315, 6.365, 6.858], [3.729, 0.291, 8.369], [2.092, 5.047, 5.46], [7.802, 1.821, 7.727], [4.525, 3.005, 0.87], [0.855, 0.404, 0.06], [5.95, 0.724, 0.928], [9.432, 0.922, 9.73], [5.53, 2.282, 9.167], [0.51, 7.53, 4.451], [3.826, 5.053, 9.767], [9.079, 10.137, 7.458], [7.421, 2.8, 10.748], [1.981, 8.785, 10.121], [9.568, 2.988, 1.468], [2.608, 2.637, 6.945], [7.733, 10.023, 2.836], [3.722, 2.705, 3.601], [6.307, 7.314, 3.082], [8.417, 8.717, 5.249], [2.514, 4.35, 0.904], [1.852, 4.976, 8.156], [9.304, 7.342, 1.903], [10.707, 3.929, 6.669], [8.347, 5.036, 3.688], [0.823, 0.635, 8.022], [9.913, 9.161, 10.795], [6.505, 3.246, 3.041], [3.242, 0.671, 1.783], [8.656, 6.454, 10.256], [3.913, 7.239, 0.97], [3.633, 7.123, 3.979], [6.53, 10.641, 8.517], [8.456, 1.667, 3.799], [5.585, 9.469, 6.159], [9.088, 3.693, 8.596], [1.032, 6.012, 10.285], [10.715, 7.938, 7.391], [4.996, 9.443, 2.217], [2.413, 8.4, 6.455], [4.408, 5.155, 2.429], [6.088, 5.269, 0.482], [8.966, 6.384, 6.462], [9.886, 1.425, 6.016], [8.011, 3.657, 5.792], [2.838, 0.461, 5.601], [0.226, 9.988, 5.519], [4.816, 8.401, 8.959], [10.717, 0.454, 2.945], [7.097, 8.463, 0.467], [1.38, 2.242, 1.93], [0.167, 5.133, 2.343], [6.602, 4.629, 8.366], [7.361, 7.991, 7.785], [1.249, 9.462, 1.763], [10.85, 3.104, 4.01], [5.131, 0.48, 4.034], [4.998, 4.76, 5.04], [1.002, 3.0, 9.767]]}}, "structure_relaxed_by_dft": {"cubic_cell_side_angstrom": 10.896, "positions_angstrom": {"Al": [[3.033, 2.691, 1.815], [5.314, 0.974, 7.982], [8.944, 8.22, 6.89], [8.258, 0.301, 8.533], [1.329, 0.446, 1.842], [8.767, 7.934, 0.324], [10.186, 1.549, 4.249], [1.526, 3.99, 6.766], [6.673, 8.777, 2.147], [4.914, 0.319, 2.294], [4.988, 3.934, 3.507], [0.659, 9.557, 0.034], [2.482, 0.932, 7.325], [4.321, 4.841, 0.614], [7.852, 3.324, 4.111], [10.573, 10.876, 6.834], [4.683, 6.872, 2.535], [9.162, 2.917, 6.914], [4.065, 1.592, 5.002], [5.939, 9.033, 7.749], [0.778, 8.319, 5.923], [5.77, 2.219, 0.011], [1.964, 4.476, 10.013], [7.439, 3.143, 8.959], [0.141, 3.416, 2.275], [0.258, 1.454, 9.634], [3.595, 5.969, 5.323]], "La": [[9.984, 9.02, 3.318], [7.265, 10.838, 5.126], [10.475, 5.367, 4.712], [8.545, 1.021, 1.212], [1.521, 6.697, 1.512], [4.027, 9.531, 10.815], [2.632, 7.216, 8.428], [4.571, 4.055, 7.569], [3.67, 9.347, 4.743], [6.288, 6.566, 9.588], [8.221, 4.997, 1.385], [6.983, 6.321, 5.414], [10.174, 5.611, 8.578]], "O": [[5.193, 1.772, 6.387], [4.399, 6.362, 6.886], [3.74, 0.301, 8.378], [2.097, 5.09, 5.506], [7.8, 1.782, 7.704], [4.498, 2.995, 0.852], [0.844, 0.416, 0.069], [5.918, 0.696, 0.886], [9.415, 0.906, 9.72], [5.558, 2.273, 9.143], [0.508, 7.506, 4.385], [3.813, 5.053, 9.755], [9.114, 10.079, 7.477], [7.416, 2.79, 10.744], [1.98, 8.804, 10.085], [9.541, 2.998, 1.492], [2.611, 2.653, 6.968], [7.716, 10.032, 2.818], [3.692, 2.717, 3.606], [6.309, 7.307, 3.074], [8.449, 8.758, 5.234], [2.507, 4.37, 0.923], [1.814, 4.988, 8.173], [9.232, 7.341, 1.908], [10.697, 3.918, 6.66], [8.31, 5.03, 3.704], [0.833, 0.63, 8.03], [9.883, 9.188, 10.853], [6.478, 3.214, 3.06], [3.226, 0.667, 1.806], [8.64, 6.468, 10.23], [3.915, 7.225, 0.962], [3.65, 7.118, 3.971], [6.526, 10.595, 8.448], [8.463, 1.656, 3.807], [5.535, 9.427, 6.096], [9.104, 3.633, 8.596], [1.011, 6.02, 10.302], [10.733, 7.882, 7.352], [4.978, 9.438, 2.226], [2.45, 8.255, 6.357], [4.416, 5.144, 2.425], [6.079, 5.265, 0.486], [8.952, 6.379, 6.435], [9.897, 1.393, 6.021], [8.013, 3.628, 5.796], [2.825, 0.482, 5.613], [0.292, 9.95, 5.519], [4.792, 8.401, 8.937], [10.729, 0.446, 2.956], [7.059, 8.467, 0.447], [1.367, 2.25, 1.909], [0.152, 5.148, 2.35], [6.622, 4.618, 8.358], [7.329, 7.96, 7.721], [1.26, 9.441, 1.754], [10.844, 3.105, 4.004], [5.119, 0.503, 4.019], [4.972, 4.768, 5.048], [1.013, 3.0, 9.767]]}}, "run_times": ["melt and quench on the learned potential PET-MAD-S 1.6 (with VASP's single points, to correct its pressure), 6 runs (100 atoms): 5,394 to 8,168 s each on 4 vCPUs (AMD EPYC).", "r²SCAN+rVV10 relaxation in VASP, 6 runs (100 atoms): 460 to 786 s each on 16 vCPUs (AMD EPYC).", "r²SCAN response to a field in VASP, 4 runs (100 atoms): 2,182 to 2,895 s each on 16 vCPUs (AMD EPYC).", "r²SCAN+rVV10 force constants in VASP, 4 runs (100 atoms): 723 to 911 s each on 16 vCPUs (AMD EPYC).", "r²SCAN+rVV10 elastic constants in VASP, 5 runs (100 atoms): 941 to 4,863 s each on 16 vCPUs (AMD EPYC, Intel Xeon).", "HSE06 levels in VASP, 4 runs (100 atoms): 253 to 362 s each on 16 vCPUs (AMD EPYC).", "r²SCAN optical spectrum in VASP, 4 runs (100 atoms): 766 to 874 s each on 16 vCPUs (AMD EPYC, Intel Xeon).", "r²SCAN+rVV10 elastic constants in VASP, with no result: 1,528 s on 16 vCPUs (AMD EPYC)."]}